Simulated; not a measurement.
{"series": "Responses to fields and strains: AlN with n La on cation sites, in a cell of 48 formula units, with the dopants filling adjacent basal planes in turn, stress-free", "what_changes": "the number n", "about": "These values are gathered from the members' own records, and the series may have further members that aren't given here. A pair of members is compared in the methods that have both. The methods disagree on it if two put it in opposite orders, each by more than any stated margin, and it's otherwise too close to tell if one is within that margin. Signs are counted likewise. A percentage is null where the mean size is within the margin. Agreement between methods doesn't show that they're right.", "quantities": [{"quantity": "the wurtzite phase's static permittivity along c", "methods_and_checks": ["DFT, for one domain at 0 K, from structures that the learned potential PET-MAD proposed. Each functional has its own relaxations. Against measurements, the static permittivity of stress-free cells in r²SCAN+rVV10 had errors of −35 to +15% (9 values) in AlN and its alloys."], "members": [{"member": "n = 0 (Al48N48)", "r²SCAN+rVV10": 9.15, "r²SCAN": 9.17, "PBEsol": 9.79, "LDA": 9.53, "HSE06": 9.15}, {"member": "n = 4 (Al44La4N48)", "r²SCAN+rVV10": 10.96, "r²SCAN": 10.99, "PBEsol": 11.73, "LDA": 11.49, "HSE06": 10.79}, {"member": "n = 8 (Al40La8N48)", "r²SCAN+rVV10": 12.56, "r²SCAN": 12.69, "PBEsol": 13.36, "LDA": 13.09, "HSE06": 12.32}, {"member": "n = 12 (Al36La12N48)", "note": "Its own record lists a doubt. In r²SCAN+rVV10, r²SCAN, PBEsol, LDA and HSE06 the wurtzite cell would deform if it were wholly free, so its permittivity is only that of a held cell.", "r²SCAN": 13.92, "PBEsol": 14.94, "LDA": 14.68, "HSE06": 13.2}]}, {"quantity": "the wurtzite phase's e33, in C/m²", "methods_and_checks": ["DFT, for one domain at 0 K, from structures that the learned potential PET-MAD proposed. Each functional has its own relaxations. Against measurements, the constants e of stress-free cells in r²SCAN+rVV10 had errors of −13 to +24% (14 values) in AlN and its alloys."], "members": [{"member": "n = 0 (Al48N48)", "r²SCAN+rVV10": 1.51, "r²SCAN": 1.46, "PBEsol": 1.59, "LDA": 1.64, "HSE06": 1.53}, {"member": "n = 4 (Al44La4N48)", "r²SCAN+rVV10": 1.6, "r²SCAN": 1.54, "PBEsol": 1.69, "LDA": 1.77, "HSE06": 1.58}, {"member": "n = 8 (Al40La8N48)", "r²SCAN+rVV10": 1.33, "r²SCAN": 1.22, "PBEsol": 1.51, "LDA": 1.62, "HSE06": 1.22}, {"member": "n = 12 (Al36La12N48)", "note": "No value in r²SCAN+rVV10. It's unstable against some strain, so nothing that rests on its stiffness is given."}], "agreement": {"margin": 0.015, "all methods": {"on_each_member's_sign": {"agree": 3, "disagree": 0}, "on_each_pair's_order": {"agree": 3, "disagree": 0}}, "r²SCAN against r²SCAN+rVV10": {"on_each_member's_sign": {"agree": 3, "disagree": 0}, "on_each_pair's_order": {"agree": 3, "disagree": 0}, "mean_difference": -0.0733, "mean_absolute_difference_as_percent_of_the_mean_size": 5.0, "mean_absolute_difference_in_changes_between_members_as_percent_of_their_mean_size": 22.2}, "PBEsol against r²SCAN+rVV10": {"on_each_member's_sign": {"agree": 3, "disagree": 0}, "on_each_pair's_order": {"agree": 3, "disagree": 0}, "mean_difference": 0.117, "mean_absolute_difference_as_percent_of_the_mean_size": 7.9, "mean_absolute_difference_in_changes_between_members_as_percent_of_their_mean_size": 37.0}, "LDA against r²SCAN+rVV10": {"on_each_member's_sign": {"agree": 3, "disagree": 0}, "on_each_pair's_order": {"agree": 3, "disagree": 0}, "mean_difference": 0.197, "mean_absolute_difference_as_percent_of_the_mean_size": 13.3, "mean_absolute_difference_in_changes_between_members_as_percent_of_their_mean_size": 59.3}, "HSE06 against r²SCAN+rVV10": {"on_each_member's_sign": {"agree": 3, "disagree": 0}, "on_each_pair's_order": {"agree": 3, "disagree": 0}, "mean_difference": -0.0367, "mean_absolute_difference_as_percent_of_the_mean_size": 3.4, "mean_absolute_difference_in_changes_between_members_as_percent_of_their_mean_size": 48.1}}}, {"quantity": "the wurtzite phase's d33 with its plane clamped, in pm/V", "methods_and_checks": ["DFT, for one domain at 0 K, from structures that the learned potential PET-MAD proposed. Each functional has its own relaxations. Against measurements, the constants d of stress-free cells in r²SCAN+rVV10 had errors of −22 to +28% (9 values) in AlN and its alloys."], "members": [{"member": "n = 0 (Al48N48)", "r²SCAN+rVV10": 3.92, "r²SCAN": 3.81, "PBEsol": 4.48, "LDA": 4.43, "HSE06": 4.02}, {"member": "n = 4 (Al44La4N48)", "r²SCAN+rVV10": 4.92, "r²SCAN": 4.76, "PBEsol": 5.63, "LDA": 5.65, "HSE06": 4.9}, {"member": "n = 8 (Al40La8N48)", "note": "Its own record lists a doubt. The wurtzite phase's softest strain has a modulus of 7 GPa in r²SCAN+rVV10, 12 GPa in r²SCAN, 12 GPa in PBEsol, 10 GPa in LDA and 13 GPa in HSE06, so the constants d that involve it are uncertain.", "r²SCAN+rVV10": 4.73, "r²SCAN": 4.39, "PBEsol": 5.69, "LDA": 5.83, "HSE06": 4.36}, {"member": "n = 12 (Al36La12N48)", "note": "No value in r²SCAN+rVV10. It's unstable against some strain, so nothing that rests on its stiffness is given."}], "agreement": {"margin": 0.05, "all methods": {"on_each_member's_sign": {"agree": 3, "disagree": 0}, "on_each_pair's_order": {"agree": 2, "disagree": 1}}, "r²SCAN against r²SCAN+rVV10": {"on_each_member's_sign": {"agree": 3, "disagree": 0}, "on_each_pair's_order": {"agree": 3, "disagree": 0}, "mean_difference": -0.203, "mean_absolute_difference_as_percent_of_the_mean_size": 4.5, "mean_absolute_difference_in_changes_between_members_as_percent_of_their_mean_size": 23.0}, "PBEsol against r²SCAN+rVV10": {"on_each_member's_sign": {"agree": 3, "disagree": 0}, "on_each_pair's_order": {"agree": 2, "disagree": 1}, "mean_difference": 0.743, "mean_absolute_difference_as_percent_of_the_mean_size": 16.4, "mean_absolute_difference_in_changes_between_members_as_percent_of_their_mean_size": 40.0}, "LDA against r²SCAN+rVV10": {"on_each_member's_sign": {"agree": 3, "disagree": 0}, "on_each_pair's_order": {"agree": 2, "disagree": 1}, "mean_difference": 0.78, "mean_absolute_difference_as_percent_of_the_mean_size": 17.2, "mean_absolute_difference_in_changes_between_members_as_percent_of_their_mean_size": 59.0}, "HSE06 against r²SCAN+rVV10": {"on_each_member's_sign": {"agree": 3, "disagree": 0}, "on_each_pair's_order": {"agree": 3, "disagree": 0}, "mean_difference": -0.0967, "mean_absolute_difference_as_percent_of_the_mean_size": 3.6, "mean_absolute_difference_in_changes_between_members_as_percent_of_their_mean_size": 47.0}}}, {"quantity": "the wurtzite phase's thickness coupling kt², in %", "methods_and_checks": ["DFT, for one domain at 0 K, from structures that the learned potential PET-MAD proposed. Each functional has its own relaxations. Against measurements, the coupling of stress-free cells in r²SCAN+rVV10 had errors of −4 to +94% (7 values) in AlN and its alloys."], "members": [{"member": "n = 0 (Al48N48)", "r²SCAN+rVV10": 6.8, "r²SCAN": 6.4, "PBEsol": 7.6, "LDA": 7.9, "HSE06": 7.1}, {"member": "n = 4 (Al44La4N48)", "r²SCAN+rVV10": 7.5, "r²SCAN": 7.0, "PBEsol": 8.4, "LDA": 8.9, "HSE06": 7.5}, {"member": "n = 8 (Al40La8N48)", "r²SCAN+rVV10": 5.4, "r²SCAN": 4.5, "PBEsol": 6.8, "LDA": 7.5, "HSE06": 4.7}, {"member": "n = 12 (Al36La12N48)", "note": "No value in r²SCAN+rVV10. It's unstable against some strain, so nothing that rests on its stiffness is given."}], "agreement": {"margin": 0.15, "all methods": {"on_each_member's_sign": {"agree": 3, "disagree": 0}, "on_each_pair's_order": {"agree": 3, "disagree": 0}}, "r²SCAN against r²SCAN+rVV10": {"on_each_member's_sign": {"agree": 3, "disagree": 0}, "on_each_pair's_order": {"agree": 3, "disagree": 0}, "mean_difference": -0.6, "mean_absolute_difference_as_percent_of_the_mean_size": 9.1, "mean_absolute_difference_in_changes_between_members_as_percent_of_their_mean_size": 23.8}, "PBEsol against r²SCAN+rVV10": {"on_each_member's_sign": {"agree": 3, "disagree": 0}, "on_each_pair's_order": {"agree": 3, "disagree": 0}, "mean_difference": 1.03, "mean_absolute_difference_as_percent_of_the_mean_size": 15.7, "mean_absolute_difference_in_changes_between_members_as_percent_of_their_mean_size": 28.6}, "LDA against r²SCAN+rVV10": {"on_each_member's_sign": {"agree": 3, "disagree": 0}, "on_each_pair's_order": {"agree": 3, "disagree": 0}, "mean_difference": 1.53, "mean_absolute_difference_as_percent_of_the_mean_size": 23.4, "mean_absolute_difference_in_changes_between_members_as_percent_of_their_mean_size": 47.6}, "HSE06 against r²SCAN+rVV10": {"on_each_member's_sign": {"agree": 3, "disagree": 0}, "on_each_pair's_order": {"agree": 3, "disagree": 0}, "mean_difference": -0.133, "mean_absolute_difference_as_percent_of_the_mean_size": 5.1, "mean_absolute_difference_in_changes_between_members_as_percent_of_their_mean_size": 47.6}}}, {"quantity": "the wurtzite phase's C33, in GPa", "methods_and_checks": ["DFT, for one domain at 0 K, from structures that the learned potential PET-MAD proposed. Each functional has its own relaxations. Against measurements, the stiffness of stress-free cells in r²SCAN+rVV10 had errors of −16 to +14% (19 values) in AlN and its alloys."], "members": [{"member": "n = 0 (Al48N48)", "r²SCAN+rVV10": 384.0, "r²SCAN": 384.0, "PBEsol": 354.0, "LDA": 371.0, "HSE06": 381.0}, {"member": "n = 4 (Al44La4N48)", "r²SCAN+rVV10": 325.0, "r²SCAN": 324.0, "PBEsol": 300.0, "LDA": 313.0, "HSE06": 323.0}, {"member": "n = 8 (Al40La8N48)", "r²SCAN+rVV10": 282.0, "r²SCAN": 278.0, "PBEsol": 266.0, "LDA": 277.0, "HSE06": 279.0}, {"member": "n = 12 (Al36La12N48)", "note": "No value in r²SCAN+rVV10. It's unstable against some strain, so nothing that rests on its stiffness is given."}], "agreement": {"margin": 1.5, "all methods": {"on_each_member's_sign": {"agree": 3, "disagree": 0}, "on_each_pair's_order": {"agree": 3, "disagree": 0}}, "r²SCAN against r²SCAN+rVV10": {"on_each_member's_sign": {"agree": 3, "disagree": 0}, "on_each_pair's_order": {"agree": 3, "disagree": 0}, "mean_difference": -1.67, "mean_absolute_difference_as_percent_of_the_mean_size": 0.5, "mean_absolute_difference_in_changes_between_members_as_percent_of_their_mean_size": 3.9}, "PBEsol against r²SCAN+rVV10": {"on_each_member's_sign": {"agree": 3, "disagree": 0}, "on_each_pair's_order": {"agree": 3, "disagree": 0}, "mean_difference": -23.7, "mean_absolute_difference_as_percent_of_the_mean_size": 7.2, "mean_absolute_difference_in_changes_between_members_as_percent_of_their_mean_size": 13.7}, "LDA against r²SCAN+rVV10": {"on_each_member's_sign": {"agree": 3, "disagree": 0}, "on_each_pair's_order": {"agree": 3, "disagree": 0}, "mean_difference": -10.0, "mean_absolute_difference_as_percent_of_the_mean_size": 3.0, "mean_absolute_difference_in_changes_between_members_as_percent_of_their_mean_size": 7.8}, "HSE06 against r²SCAN+rVV10": {"on_each_member's_sign": {"agree": 3, "disagree": 0}, "on_each_pair's_order": {"agree": 3, "disagree": 0}, "mean_difference": -2.67, "mean_absolute_difference_as_percent_of_the_mean_size": 0.8, "mean_absolute_difference_in_changes_between_members_as_percent_of_their_mean_size": 1.0}}}]}